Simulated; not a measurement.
{"formula": "MgCdO2", "space_group": "Cm", "property": "point defect", "of": {"defect": "Al on Mg's site", "site": ["Mg", "2a", 0.2581, 0, 0.7583]}, "method": {"name": "r²SCAN supercell at one k-point, searched from several starting structures in PBEsol, corrected for its size, and set against HSE06's band edges", "program": "VASP 6.6.1, with our DFT code for the band edges and the permittivity, and pydefect 0.10.1 for the correction"}, "notes": ["Charges from +1 to −1 were calculated, in a supercell of 72 atoms whose images lie 10.1 Å apart. There, at one mean-value k-point, away from Γ, VASP relaxed eleven defect structures with PBEsol, and then, with r²SCAN, the best at each charge that the defect held. A relaxation stops, often at its first step in the second functional, once it is predicted to gain under 4 meV more in the first or 8 meV in the second, and that gain is counted. One that runs out of steps may have up to 50 meV left. The size correction (after Kumagai and Oba) uses a static permittivity of 7.3 to 8.1 by axis. Of two sites it is on the one that is lowest at a charge of +1, by 0.01 eV in PBEsol. Its other charges were started only there, and on another site its levels may differ.", "The remaining notes are on the crystal's structure and ground state.", "The gap of an oxide of Zn, Cd, In or tetravalent Sn in r²SCAN is often half the real one."], "caution": "Some of these results are doubtful; see the notes after them.", "values": {"host_band_gap_eV": 2.42, "stable_charges": [1, 0], "transition_levels": [{"charges": "+1/0", "above_valence_band_eV": 2.36, "below_conduction_band_eV": 0.06, "kind": "shallow donor"}], "formation_energy_with_fermi_level_at_valence_band_top_eV": {"+1": -2.64, "0": -0.28}, "formation_energy_with_fermi_level_in_mid_gap_eV": -1.43, "growth_for_these_energies": {"favours_the_defect": "most", "chemical_potentials_from_elements_at_0_K_eV": {"Al": -4.65, "Mg": -3.43}, "in_equilibrium_with": ["the phases into which the crystal would decompose, in its place", "elemental Cd", "solid CdO from the Materials Project", "solid MgO from the Materials Project", "solid MgAl₂O₄ from the Materials Project"]}}, "structure": {"cell": {"a": 11.229, "b": 3.363, "c": 5.952, "beta": 99.67}, "sites": [["Mg", "2a", 0, 0, 0], ["Mg", "2a", 0.2581, 0, 0.7583], ["Cd", "2a", 0.5074, 0, 0.5137], ["Cd", "2a", 0.7488, 0, 0.2342], ["O", "2a", 0.0811, 0, 0.7308], ["O", "2a", 0.3088, 0, 0.4593], ["O", "2a", 0.549, 0, 0.1668], ["O", "2a", 0.8222, 0, 0.9148]], "relaxed_in": "r²SCAN", "starting_structure": "a calculated one from the Alexandria database"}, "ground_state": {"method": "r²SCAN", "program": "our DFT code", "energy_above_hull_meV_per_atom": 121, "magnetic_order": "none"}, "notes_on_the_results": {"notes": ["Its formation energy is below zero at every Fermi level, so either the crystal takes up this defect in bulk, or a competing phase that would limit it isn't listed.", "Aligned by the mean electrostatic potential, HSE06's valence-band top lies 0.72 eV below r²SCAN's, and its conduction-band bottom 0.25 eV above r²SCAN's, whose gap is 1.45 eV with the supercell's settings. Unless it is said below, a deep level stays put while those edges move, so its depth changes by that edge's shift.", "The level (+1/0) is shallow: no deeper state of its electron was found by a search that began in PBEsol, and a hydrogen-like model with a calculated band mass of 0.27 free-electron masses binds it by roughly 0.062 eV.", "At a charge of +1, it has 4 O at 1.78 to 1.81 Å, where Mg had 4 O at 1.96 to 2.00 Å.", "These energies put the crystal 121 meV per atom above its competing phases of other formulas, so it is taken as level with them, which narrows the chemical potentials' range or fixes them.", "At a charge of −1 the extra electrons spread widely from each of the search's usual starting structures that settled in PBEsol, whose conduction band lies too low. So four distorted starting structures were relaxed again at a k-point where that band lies 0.63 eV higher. None gave a settled structure with those electrons localised in the gap. A DX centre isn't ruled out.", "O₂ is taken as no richer than at 1000 K and 1 bar, and all else is at 0 K. No growth is in equilibrium with so unstable a crystal. Its own atoms' chemical potentials are on average 0.12 eV higher than those that are used, and one element's may be many times that, which would shift the formation energies, but not the levels.", "Only the nearest neighbours are listed, so longer bonds may be left out. HSE06 often makes so wide a gap too narrow, by a few tenths of an eV or, in the widest, by over 2 eV, so levels may lie further from one edge or both than is given, and one just inside the true gap may be missed. The edges' error also passes into the formation energies of charged states, and of those with a shallow or localised carrier.", "The remaining notes are on the crystal's structure and ground state.", "Another structure of this formula, one from OQMD in space group R-3m, lies 62 meV per atom below the crystal."], "on_the_method": {"known_error": "Twenty donors' levels were 0.15 eV from measured ones on average, but the seven deeper than 0.1 eV were 0.4 off and the worst 1.4; formation energies were 0.5 eV off for Schottky and Frenkel pairs, nearly all in halides, and a like calculation of neutral oxygen vacancies was 0.8 eV off."}}, "run_times": {"this_property": ["Our DFT code, r²SCAN single point (8 atoms, 80 k-points): 5 s on 4 vCPUs (AMD EPYC).", "Our DFT code, HSE06 single point (8 atoms, 128 k-points): 41 s on 16 vCPUs (AMD EPYC).", "Our DFT code, r²SCAN single point with band energies (8 atoms, 225 k-points, bands at 4 k-points): 7 s on 4 vCPUs (AMD EPYC).", "Our DFT code, r²SCAN DFPT Γ-point phonons, permittivity and Born charges with their ground state (8 atoms, 216 k-points, further k-points of its own for the field's response): 83 s on 16 vCPUs (AMD EPYC).", "pydefect, finite-size charge corrections, 10 runs: 2 to 3 s each on 4 vCPUs (AMD EPYC), summing to 22 s.", "Its runs, timed or not, include those on the perfect crystal, and any on an element, but not those behind its hull of competing phases."]}}